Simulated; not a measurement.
{"formula": "Mn2VSe6", "space_group": "C2/m", "property": "one free layer's structure and bands, and the energy to peel it off the crystal", "method": {"name": "r²SCAN+rVV10", "program": "dft", "known_error": "Layers with moments or a Hubbard U are all but untested against measurement, and in our tests of r²SCAN+rVV10 on others its exfoliation energies lay within the wide scatter of measurements for three crystals and 35% under the one measurement for a fourth, and of gapless layers only graphene has been compared, whose work function it put 0.3 eV too low."}, "notes": ["The layer's values leave out spin–orbit coupling.", "The free layer keeps the order of spins that it has within the crystal, and no other was tried.", "r²SCAN can give a metal moments that the real one lacks, so the layer's may be false, and so may the bands that it has with them.", "The shortest contact between the crystal's layers is Se–Se.", "The layer was relaxed with about 14 Å of vacuum between its images, keeping its symmetry, and wasn't tested for distortions or unstable vibrations. Its cell is converged to about 0.3% by its stress, with any steps made between relaxations in fixed cells.", "The space group and the ground state are the bulk crystal's, as are the sizes of the errors in the later notes, though their warnings about the method hold for the layer too.", "The remaining notes are on the crystal's structure and ground state.", "Without a U, r²SCAN+rVV10 can turn an insulating sulfide or selenide with moments into a metal, as r²SCAN did GaV₄S₈ in our tests, though most such metals had no gap in HSE06 either.", "r²SCAN+rVV10 can give a metal moments that are too large, or that the real one lacks, and can choose the wrong order."], "caution": "Some of these results are doubtful; see the notes after them.", "values": {"exfoliation_energy_meV_per_Å2": 20.6, "exfoliation_energy_meV_per_atom": 73, "exfoliation_energy_from_a_better_stacking_meV_per_Å2": 22.4, "layer_band_gap_eV": 0.0, "layer_states_at_fermi_level_per_eV_per_atom": 0.3, "layer_band_overlap_eV": 0.65, "layer_work_function_eV": 5.56, "layer_magnetic_order": "ferromagnetic", "layer_net_moment_μB_per_formula_unit": 7.19, "layer_thickness_between_outermost_nuclei_Å": 2.95, "layer_strain_when_freed_percent": {"least": -0.6, "greatest": -0.4}, "layer_spacing_in_the_crystal_Å": 6.05, "shortest_contact_between_layers_Å": 3.69}, "structure": {"free_layer": {"layer_group_in_its_standard_setting": "c2/m11", "cell": {"a": 3.45, "b": 9.302, "gamma": 100.69}, "columns": ["element", "x", "y", "height_Å", "moment_within_its_sphere_μB"], "atoms": [["Mn", 0.3334, 0.6668, -0.011, 3.21], ["Mn", 0.6666, 0.3332, 0.011, 3.21], ["V", 0.0, 0.0, 0.0, 1.47], ["Se", 0.5584, 0.1167, -1.477, -0.16], ["Se", 0.8876, 0.7753, -1.467, -0.13], ["Se", 0.2222, 0.4444, -1.426, -0.17], ["Se", 0.7778, 0.5556, 1.426, -0.17], ["Se", 0.1124, 0.2247, 1.467, -0.13], ["Se", 0.4416, 0.8833, 1.477, -0.16]], "relaxed_in": "r²SCAN+rVV10"}, "bulk_crystal": {"cell": {"a": 15.68, "b": 3.463, "c": 7.365, "beta": 105.65}, "sites": [["Mn", "4i", 0.3333, 0, 0.6673], ["V", "2a", 0, 0, 0], ["Se", "4i", 0.167, 0, 0.094], ["Se", "4i", 0.1689, 0, 0.5731], ["Se", "4i", 0.4974, 0, 0.752]], "relaxed_in": "r²SCAN+rVV10", "starting_structure": "a calculated one from the Alexandria database"}}, "ground_state": {"method": "r²SCAN+rVV10", "program": "dft", "energy_above_hull_meV_per_atom": 17, "magnetic_order": "ferromagnetic"}, "notes_on_the_results": {"notes": ["By an estimate from runs of rigid layers, the crystal would gain 1.9 meV/Å² by sliding its layers to another stacking.", "The layer's bands overlap only slightly, and the method makes gaps too narrow, so the real layer may have one."]}, "run_times": {"this_property": ["r²SCAN+rVV10 single point, 11 runs (9 atoms, spin-polarised): from 25 s (96 k-points, cell with vacuum) to 1.8 min (1,056 k-points) on 16 vCPUs (AMD EPYC), summing to 14 min.", "r²SCAN+rVV10 relaxation in a fixed cell, 4 runs (9 atoms, 96 k-points, spin-polarised, cell with vacuum, 4 steps): 31 to 39 s each on 16 vCPUs (AMD EPYC), summing to 2.3 min.", "r²SCAN+rVV10 single point with band energies, 2 runs (9 atoms, 96 k-points, spin-polarised, cell with vacuum): 25 s (bands at 25 k-points) and 60 s (bands at 114 k-points) on 16 vCPUs (AMD EPYC).", "Together these used 4.8 vCPU-hours."]}}